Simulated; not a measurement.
{"series": "2 H, at the vacancy that O208 leaves in a stack of SiO₂ on Si(001) (model 3), and in stacks of the same bonding, by the channel's share of Ge", "what_changes": "the channel's share of Ge", "about": "These values are gathered from the members' own records, and the series may have further members that aren't given here. A pair of members is compared in the methods that have both. The methods disagree on it if two put it in opposite orders, each by more than any stated margin, and it's otherwise too close to tell if one is within that margin. Signs are counted likewise. A percentage is null where the mean size is within the margin. Agreement between methods doesn't show that they're right.", "quantities": [{"quantity": "the binding energy against the free atoms or radicals, in eV, with the Fermi level at mid-gap in the material that each member names", "methods_and_checks": [{"for": ["0%: a vacancy of O, with Si"], "about": "Plane-wave PAW DFT, with waves that fade out about a cutoff of 510 eV and end at 561, the one k-point (¼, ¼, ¼) and 0.01 eV of Gaussian smearing. The meta-GGA r²SCAN and the screened hybrid HSE06 each relaxed all the atoms, at a fixed lattice. The learned potential PET-MAD proposed the forms. Each defect is in its lowest held charge, and a group such as OH is whole unless a note says otherwise. A layer's band edges are calculated apart, in the same functional on a k-mesh, and lined up by the potential at its inner atoms. They are the bulk material's, and lack a thin layer's confinement, though a monolayer's are those of the lone sheet. A crystal's have r²SCAN's shift from spin–orbit coupling, which nothing else has, and a glass's lie in the tails of its bands. Against 10 measured activation energies of H₂'s reaction with dangling bonds and of the H's loss, with zero-point terms, HSE06 was 0.35 eV off on average (16% of their size). That missed our marks, but beat predicting no change between like cases. The others' mean misses were: HISS 0.36 eV (17%), r²SCAN 0.39 eV (18%). At the Si and Ge of a channel, its barriers counted from H₂ in the gas were on average 0.33 eV too low (21%), and its energies to free an H atom 0.48 eV too high (18%). Some of the measured barriers count from H₂ dissolved in the oxide, which could move that first error by 0.1 eV (6%) either way. Those are all in Si, SiGe, SiC or SiO₂, and no other material's, passivant's or step's energy was checked. r²SCAN's anharmonic X–H stretches were on average 2.6% from 12 measured ones, some of them on free surfaces. That failed our check, as it did no better between like cases than predicting no change. Against 10 measured levels of dangling bonds at Si and SiC under SiO₂, HSE06 was 0.58 eV off on average (28% of the gap). That failed our check, as it did no better between like cases than predicting no change. On Si its +1/0 levels were on average 0.31 eV too low (28%), and its 0/−1 levels 0.13 eV too high (12%). On SiC those of a C adatom over a second-layer C, which may not be the measured centre, were 2.01 eV too high (62%). Against 46 measured levels of main-group defects in bulk crystals, placed in the middle of such stacks' channels, HSE06 gave a value for 43, and was 0.13 eV off on average (7% of the gap). That missed our marks, but beat predicting no change between like cases. Against 24 measured levels of transition metals placed likewise, HSE06 was 0.18 eV off on average (13% of the gap). That passed our check. Against 9 measured levels in insulators, which are less surely assigned, HSE06 gave a value for 7, and was 0.54 eV off on average (8% of the insulator's calculated gap), mostly too low. That missed our marks, but beat predicting no change between like cases. Against 36 measured valence offsets at insulators, HSE06 was 0.73 eV off on average (36% of their size), mostly too low. That missed our marks, but beat predicting no change between like cases. HSE06's isotropic hyperfine couplings were a median of 22% from 9 measured ones. That missed our marks, but beat predicting no change between like cases. For SiO₂ on Si(001) (model 3), the HSE06 barrier for holes from Si into amorphous SiO₂, as a mean over its interfaces, is 0.69 eV (15%) under the median of 4 laboratories' measurements. For SiO₂ on Si(001) (model 3), the HSE06 barrier for electrons from the valence edge of Si into amorphous SiO₂, as a mean over its interfaces, is 0.55 eV (13%) under the median of 2 laboratories' measurements. On SiO₂ on Si(001) (model 3): The disorder of so small a cell leaves a built-in field of about 0.5 V/nm in the film, in HSE06, which shifts its levels with depth."}, {"for": ["25%: a vacancy of O, with Si₀.₇₅Ge₀.₂₅"], "about": "Plane-wave PAW DFT, with waves that fade out about a cutoff of 510 eV and end at 561, the one k-point (¼, ¼, ¼) and 0.01 eV of Gaussian smearing. The meta-GGA r²SCAN and the screened hybrid HSE06 each relaxed all the atoms, at a fixed lattice. The learned potential PET-MAD proposed the forms. Each defect is in its lowest held charge, and a group such as OH is whole unless a note says otherwise. A layer's band edges are calculated apart, in the same functional on a k-mesh, and lined up by the potential at its inner atoms. They are the bulk material's, and lack a thin layer's confinement, though a monolayer's are those of the lone sheet. A crystal's have r²SCAN's shift from spin–orbit coupling, which nothing else has, and a glass's lie in the tails of its bands. Against 10 measured activation energies of H₂'s reaction with dangling bonds and of the H's loss, with zero-point terms, HSE06 was 0.35 eV off on average (16% of their size). That missed our marks, but beat predicting no change between like cases. The others' mean misses were: HISS 0.36 eV (17%), r²SCAN 0.39 eV (18%). At the Si and Ge of a channel, its barriers counted from H₂ in the gas were on average 0.33 eV too low (21%), and its energies to free an H atom 0.48 eV too high (18%). Some of the measured barriers count from H₂ dissolved in the oxide, which could move that first error by 0.1 eV (6%) either way. Those are all in Si, SiGe, SiC or SiO₂, and no other material's, passivant's or step's energy was checked. r²SCAN's anharmonic X–H stretches were on average 2.6% from 12 measured ones, some of them on free surfaces. That failed our check, as it did no better between like cases than predicting no change. Against 10 measured levels of dangling bonds at Si and SiC under SiO₂, HSE06 was 0.58 eV off on average (28% of the gap). That failed our check, as it did no better between like cases than predicting no change. On Si its +1/0 levels were on average 0.31 eV too low (28%), and its 0/−1 levels 0.13 eV too high (12%). On SiC those of a C adatom over a second-layer C, which may not be the measured centre, were 2.01 eV too high (62%). Against 46 measured levels of main-group defects in bulk crystals, placed in the middle of such stacks' channels, HSE06 gave a value for 43, and was 0.13 eV off on average (7% of the gap). That missed our marks, but beat predicting no change between like cases. Against 24 measured levels of transition metals placed likewise, HSE06 was 0.18 eV off on average (13% of the gap). That passed our check. Against 9 measured levels in insulators, which are less surely assigned, HSE06 gave a value for 7, and was 0.54 eV off on average (8% of the insulator's calculated gap), mostly too low. That missed our marks, but beat predicting no change between like cases. Against 36 measured valence offsets at insulators, HSE06 was 0.73 eV off on average (36% of their size), mostly too low. That missed our marks, but beat predicting no change between like cases. HSE06's isotropic hyperfine couplings were a median of 22% from 9 measured ones. That missed our marks, but beat predicting no change between like cases. On SiO₂ on strained Si₀.₇₅Ge₀.₂₅(001): The disorder of so small a cell leaves a built-in field of about 0.5 V/nm in the film, in HSE06, which shifts its levels with depth. The alloy's order has two planes of pure Si and two of half Ge in turn, which a trend with depth will follow. The three planes beside interface 2 have no Ge."}, {"for": ["50%: a vacancy of O, with Si₀.₅Ge₀.₅"], "about": "Plane-wave PAW DFT, with waves that fade out about a cutoff of 510 eV and end at 561, the one k-point (¼, ¼, ¼) and 0.01 eV of Gaussian smearing. The meta-GGA r²SCAN and the screened hybrid HSE06 each relaxed all the atoms, at a fixed lattice. The learned potential PET-MAD proposed the forms. Each defect is in its lowest held charge, and a group such as OH is whole unless a note says otherwise. A layer's band edges are calculated apart, in the same functional on a k-mesh, and lined up by the potential at its inner atoms. They are the bulk material's, and lack a thin layer's confinement, though a monolayer's are those of the lone sheet. A crystal's have r²SCAN's shift from spin–orbit coupling, which nothing else has, and a glass's lie in the tails of its bands. Against 10 measured activation energies of H₂'s reaction with dangling bonds and of the H's loss, with zero-point terms, HSE06 was 0.35 eV off on average (16% of their size). That missed our marks, but beat predicting no change between like cases. The others' mean misses were: HISS 0.36 eV (17%), r²SCAN 0.39 eV (18%). At the Si and Ge of a channel, its barriers counted from H₂ in the gas were on average 0.33 eV too low (21%), and its energies to free an H atom 0.48 eV too high (18%). Some of the measured barriers count from H₂ dissolved in the oxide, which could move that first error by 0.1 eV (6%) either way. Those are all in Si, SiGe, SiC or SiO₂, and no other material's, passivant's or step's energy was checked. r²SCAN's anharmonic X–H stretches were on average 2.6% from 12 measured ones, some of them on free surfaces. That failed our check, as it did no better between like cases than predicting no change. Against 10 measured levels of dangling bonds at Si and SiC under SiO₂, HSE06 was 0.58 eV off on average (28% of the gap). That failed our check, as it did no better between like cases than predicting no change. On Si its +1/0 levels were on average 0.31 eV too low (28%), and its 0/−1 levels 0.13 eV too high (12%). On SiC those of a C adatom over a second-layer C, which may not be the measured centre, were 2.01 eV too high (62%). Against 46 measured levels of main-group defects in bulk crystals, placed in the middle of such stacks' channels, HSE06 gave a value for 43, and was 0.13 eV off on average (7% of the gap). That missed our marks, but beat predicting no change between like cases. Against 24 measured levels of transition metals placed likewise, HSE06 was 0.18 eV off on average (13% of the gap). That passed our check. Against 9 measured levels in insulators, which are less surely assigned, HSE06 gave a value for 7, and was 0.54 eV off on average (8% of the insulator's calculated gap), mostly too low. That missed our marks, but beat predicting no change between like cases. Against 36 measured valence offsets at insulators, HSE06 was 0.73 eV off on average (36% of their size), mostly too low. That missed our marks, but beat predicting no change between like cases. HSE06's isotropic hyperfine couplings were a median of 22% from 9 measured ones. That missed our marks, but beat predicting no change between like cases. For SiO₂ on strained Si₀.₅Ge₀.₅(001), the HSE06 barrier for electrons from Si₀.₅Ge₀.₅ into amorphous SiO₂, as a mean over its interfaces, is 0.70 eV (23%) under one laboratory's measurement. On SiO₂ on strained Si₀.₅Ge₀.₅(001): The disorder of so small a cell leaves a built-in field of about 0.5 V/nm in the film, in HSE06, which shifts its levels with depth."}], "members": [{"member": "0%: a vacancy of O, with Si", "HSE06": 4.95, "HISS": 5.14, "r²SCAN": 5.1}, {"member": "25%: a vacancy of O, with Si₀.₇₅Ge₀.₂₅", "HSE06": 4.95, "HISS": 5.15, "r²SCAN": 5.1}, {"member": "50%: a vacancy of O, with Si₀.₅Ge₀.₅", "HSE06": 4.99, "HISS": 5.19, "r²SCAN": 5.14}], "agreement": {"margin": 0.05, "all methods": {"on_each_member's_sign": {"agree": 3, "disagree": 0}, "on_each_pair's_order": {"agree": 0, "disagree": 0, "too_close_to_tell": 3}}, "HISS against HSE06": {"on_each_member's_sign": {"agree": 3, "disagree": 0}, "on_each_pair's_order": {"agree": 0, "disagree": 0, "too_close_to_tell": 3}, "mean_difference": 0.197, "mean_absolute_difference_as_percent_of_the_mean_size": 4.0, "mean_absolute_difference_in_changes_between_members_as_percent_of_their_mean_size": null}, "r²SCAN against HSE06": {"on_each_member's_sign": {"agree": 3, "disagree": 0}, "on_each_pair's_order": {"agree": 0, "disagree": 0, "too_close_to_tell": 3}, "mean_difference": 0.15, "mean_absolute_difference_as_percent_of_the_mean_size": 3.0, "mean_absolute_difference_in_changes_between_members_as_percent_of_their_mean_size": null}}}, {"quantity": "the energy that passivation takes up, in eV, with atoms exchanged with their elements and the Fermi level at mid-gap in the material that each member names", "methods_and_checks": [{"for": ["0%: a vacancy of O, with Si"], "about": "Plane-wave PAW DFT, with waves that fade out about a cutoff of 510 eV and end at 561, the one k-point (¼, ¼, ¼) and 0.01 eV of Gaussian smearing. The meta-GGA r²SCAN and the screened hybrid HSE06 each relaxed all the atoms, at a fixed lattice. The learned potential PET-MAD proposed the forms. Each defect is in its lowest held charge, and a group such as OH is whole unless a note says otherwise. A layer's band edges are calculated apart, in the same functional on a k-mesh, and lined up by the potential at its inner atoms. They are the bulk material's, and lack a thin layer's confinement, though a monolayer's are those of the lone sheet. A crystal's have r²SCAN's shift from spin–orbit coupling, which nothing else has, and a glass's lie in the tails of its bands. Against 10 measured activation energies of H₂'s reaction with dangling bonds and of the H's loss, with zero-point terms, HSE06 was 0.35 eV off on average (16% of their size). That missed our marks, but beat predicting no change between like cases. The others' mean misses were: HISS 0.36 eV (17%), r²SCAN 0.39 eV (18%). At the Si and Ge of a channel, its barriers counted from H₂ in the gas were on average 0.33 eV too low (21%), and its energies to free an H atom 0.48 eV too high (18%). Some of the measured barriers count from H₂ dissolved in the oxide, which could move that first error by 0.1 eV (6%) either way. Those are all in Si, SiGe, SiC or SiO₂, and no other material's, passivant's or step's energy was checked. r²SCAN's anharmonic X–H stretches were on average 2.6% from 12 measured ones, some of them on free surfaces. That failed our check, as it did no better between like cases than predicting no change. Against 10 measured levels of dangling bonds at Si and SiC under SiO₂, HSE06 was 0.58 eV off on average (28% of the gap). That failed our check, as it did no better between like cases than predicting no change. On Si its +1/0 levels were on average 0.31 eV too low (28%), and its 0/−1 levels 0.13 eV too high (12%). On SiC those of a C adatom over a second-layer C, which may not be the measured centre, were 2.01 eV too high (62%). Against 46 measured levels of main-group defects in bulk crystals, placed in the middle of such stacks' channels, HSE06 gave a value for 43, and was 0.13 eV off on average (7% of the gap). That missed our marks, but beat predicting no change between like cases. Against 24 measured levels of transition metals placed likewise, HSE06 was 0.18 eV off on average (13% of the gap). That passed our check. Against 9 measured levels in insulators, which are less surely assigned, HSE06 gave a value for 7, and was 0.54 eV off on average (8% of the insulator's calculated gap), mostly too low. That missed our marks, but beat predicting no change between like cases. Against 36 measured valence offsets at insulators, HSE06 was 0.73 eV off on average (36% of their size), mostly too low. That missed our marks, but beat predicting no change between like cases. HSE06's isotropic hyperfine couplings were a median of 22% from 9 measured ones. That missed our marks, but beat predicting no change between like cases. For SiO₂ on Si(001) (model 3), the HSE06 barrier for holes from Si into amorphous SiO₂, as a mean over its interfaces, is 0.69 eV (15%) under the median of 4 laboratories' measurements. For SiO₂ on Si(001) (model 3), the HSE06 barrier for electrons from the valence edge of Si into amorphous SiO₂, as a mean over its interfaces, is 0.55 eV (13%) under the median of 2 laboratories' measurements. On SiO₂ on Si(001) (model 3): The disorder of so small a cell leaves a built-in field of about 0.5 V/nm in the film, in HSE06, which shifts its levels with depth."}, {"for": ["25%: a vacancy of O, with Si₀.₇₅Ge₀.₂₅"], "about": "Plane-wave PAW DFT, with waves that fade out about a cutoff of 510 eV and end at 561, the one k-point (¼, ¼, ¼) and 0.01 eV of Gaussian smearing. The meta-GGA r²SCAN and the screened hybrid HSE06 each relaxed all the atoms, at a fixed lattice. The learned potential PET-MAD proposed the forms. Each defect is in its lowest held charge, and a group such as OH is whole unless a note says otherwise. A layer's band edges are calculated apart, in the same functional on a k-mesh, and lined up by the potential at its inner atoms. They are the bulk material's, and lack a thin layer's confinement, though a monolayer's are those of the lone sheet. A crystal's have r²SCAN's shift from spin–orbit coupling, which nothing else has, and a glass's lie in the tails of its bands. Against 10 measured activation energies of H₂'s reaction with dangling bonds and of the H's loss, with zero-point terms, HSE06 was 0.35 eV off on average (16% of their size). That missed our marks, but beat predicting no change between like cases. The others' mean misses were: HISS 0.36 eV (17%), r²SCAN 0.39 eV (18%). At the Si and Ge of a channel, its barriers counted from H₂ in the gas were on average 0.33 eV too low (21%), and its energies to free an H atom 0.48 eV too high (18%). Some of the measured barriers count from H₂ dissolved in the oxide, which could move that first error by 0.1 eV (6%) either way. Those are all in Si, SiGe, SiC or SiO₂, and no other material's, passivant's or step's energy was checked. r²SCAN's anharmonic X–H stretches were on average 2.6% from 12 measured ones, some of them on free surfaces. That failed our check, as it did no better between like cases than predicting no change. Against 10 measured levels of dangling bonds at Si and SiC under SiO₂, HSE06 was 0.58 eV off on average (28% of the gap). That failed our check, as it did no better between like cases than predicting no change. On Si its +1/0 levels were on average 0.31 eV too low (28%), and its 0/−1 levels 0.13 eV too high (12%). On SiC those of a C adatom over a second-layer C, which may not be the measured centre, were 2.01 eV too high (62%). Against 46 measured levels of main-group defects in bulk crystals, placed in the middle of such stacks' channels, HSE06 gave a value for 43, and was 0.13 eV off on average (7% of the gap). That missed our marks, but beat predicting no change between like cases. Against 24 measured levels of transition metals placed likewise, HSE06 was 0.18 eV off on average (13% of the gap). That passed our check. Against 9 measured levels in insulators, which are less surely assigned, HSE06 gave a value for 7, and was 0.54 eV off on average (8% of the insulator's calculated gap), mostly too low. That missed our marks, but beat predicting no change between like cases. Against 36 measured valence offsets at insulators, HSE06 was 0.73 eV off on average (36% of their size), mostly too low. That missed our marks, but beat predicting no change between like cases. HSE06's isotropic hyperfine couplings were a median of 22% from 9 measured ones. That missed our marks, but beat predicting no change between like cases. On SiO₂ on strained Si₀.₇₅Ge₀.₂₅(001): The disorder of so small a cell leaves a built-in field of about 0.5 V/nm in the film, in HSE06, which shifts its levels with depth. The alloy's order has two planes of pure Si and two of half Ge in turn, which a trend with depth will follow. The three planes beside interface 2 have no Ge."}, {"for": ["50%: a vacancy of O, with Si₀.₅Ge₀.₅"], "about": "Plane-wave PAW DFT, with waves that fade out about a cutoff of 510 eV and end at 561, the one k-point (¼, ¼, ¼) and 0.01 eV of Gaussian smearing. The meta-GGA r²SCAN and the screened hybrid HSE06 each relaxed all the atoms, at a fixed lattice. The learned potential PET-MAD proposed the forms. Each defect is in its lowest held charge, and a group such as OH is whole unless a note says otherwise. A layer's band edges are calculated apart, in the same functional on a k-mesh, and lined up by the potential at its inner atoms. They are the bulk material's, and lack a thin layer's confinement, though a monolayer's are those of the lone sheet. A crystal's have r²SCAN's shift from spin–orbit coupling, which nothing else has, and a glass's lie in the tails of its bands. Against 10 measured activation energies of H₂'s reaction with dangling bonds and of the H's loss, with zero-point terms, HSE06 was 0.35 eV off on average (16% of their size). That missed our marks, but beat predicting no change between like cases. The others' mean misses were: HISS 0.36 eV (17%), r²SCAN 0.39 eV (18%). At the Si and Ge of a channel, its barriers counted from H₂ in the gas were on average 0.33 eV too low (21%), and its energies to free an H atom 0.48 eV too high (18%). Some of the measured barriers count from H₂ dissolved in the oxide, which could move that first error by 0.1 eV (6%) either way. Those are all in Si, SiGe, SiC or SiO₂, and no other material's, passivant's or step's energy was checked. r²SCAN's anharmonic X–H stretches were on average 2.6% from 12 measured ones, some of them on free surfaces. That failed our check, as it did no better between like cases than predicting no change. Against 10 measured levels of dangling bonds at Si and SiC under SiO₂, HSE06 was 0.58 eV off on average (28% of the gap). That failed our check, as it did no better between like cases than predicting no change. On Si its +1/0 levels were on average 0.31 eV too low (28%), and its 0/−1 levels 0.13 eV too high (12%). On SiC those of a C adatom over a second-layer C, which may not be the measured centre, were 2.01 eV too high (62%). Against 46 measured levels of main-group defects in bulk crystals, placed in the middle of such stacks' channels, HSE06 gave a value for 43, and was 0.13 eV off on average (7% of the gap). That missed our marks, but beat predicting no change between like cases. Against 24 measured levels of transition metals placed likewise, HSE06 was 0.18 eV off on average (13% of the gap). That passed our check. Against 9 measured levels in insulators, which are less surely assigned, HSE06 gave a value for 7, and was 0.54 eV off on average (8% of the insulator's calculated gap), mostly too low. That missed our marks, but beat predicting no change between like cases. Against 36 measured valence offsets at insulators, HSE06 was 0.73 eV off on average (36% of their size), mostly too low. That missed our marks, but beat predicting no change between like cases. HSE06's isotropic hyperfine couplings were a median of 22% from 9 measured ones. That missed our marks, but beat predicting no change between like cases. For SiO₂ on strained Si₀.₅Ge₀.₅(001), the HSE06 barrier for electrons from Si₀.₅Ge₀.₅ into amorphous SiO₂, as a mean over its interfaces, is 0.70 eV (23%) under one laboratory's measurement. On SiO₂ on strained Si₀.₅Ge₀.₅(001): The disorder of so small a cell leaves a built-in field of about 0.5 V/nm in the film, in HSE06, which shifts its levels with depth."}], "members": [{"member": "0%: a vacancy of O, with Si", "HSE06": -0.42, "HISS": -0.62, "r²SCAN": -0.43}, {"member": "25%: a vacancy of O, with Si₀.₇₅Ge₀.₂₅", "HSE06": -0.42, "HISS": -0.62, "r²SCAN": -0.44}, {"member": "50%: a vacancy of O, with Si₀.₅Ge₀.₅", "HSE06": -0.46, "HISS": -0.66, "r²SCAN": -0.47}], "agreement": {"margin": 0.05, "all methods": {"on_each_member's_sign": {"agree": 3, "disagree": 0}, "on_each_pair's_order": {"agree": 0, "disagree": 0, "too_close_to_tell": 3}}, "HISS against HSE06": {"on_each_member's_sign": {"agree": 3, "disagree": 0}, "on_each_pair's_order": {"agree": 0, "disagree": 0, "too_close_to_tell": 3}, "mean_difference": -0.2, "mean_absolute_difference_as_percent_of_the_mean_size": 46.2, "mean_absolute_difference_in_changes_between_members_as_percent_of_their_mean_size": null}, "r²SCAN against HSE06": {"on_each_member's_sign": {"agree": 3, "disagree": 0}, "on_each_pair's_order": {"agree": 0, "disagree": 0, "too_close_to_tell": 3}, "mean_difference": -0.0133, "mean_absolute_difference_as_percent_of_the_mean_size": 3.1, "mean_absolute_difference_in_changes_between_members_as_percent_of_their_mean_size": null}}}, {"quantity": "the level +2/+1 with the passivant, in eV over the valence edge of the material that each member names", "methods_and_checks": [{"for": ["0%: a vacancy of O, with Si"], "about": "Plane-wave PAW DFT, with waves that fade out about a cutoff of 510 eV and end at 561, the one k-point (¼, ¼, ¼) and 0.01 eV of Gaussian smearing. The meta-GGA r²SCAN and the screened hybrid HSE06 each relaxed all the atoms, at a fixed lattice. The learned potential PET-MAD proposed the forms. Each defect is in its lowest held charge, and a group such as OH is whole unless a note says otherwise. A layer's band edges are calculated apart, in the same functional on a k-mesh, and lined up by the potential at its inner atoms. They are the bulk material's, and lack a thin layer's confinement, though a monolayer's are those of the lone sheet. A crystal's have r²SCAN's shift from spin–orbit coupling, which nothing else has, and a glass's lie in the tails of its bands. Against 10 measured activation energies of H₂'s reaction with dangling bonds and of the H's loss, with zero-point terms, HSE06 was 0.35 eV off on average (16% of their size). That missed our marks, but beat predicting no change between like cases. The others' mean misses were: HISS 0.36 eV (17%), r²SCAN 0.39 eV (18%). At the Si and Ge of a channel, its barriers counted from H₂ in the gas were on average 0.33 eV too low (21%), and its energies to free an H atom 0.48 eV too high (18%). Some of the measured barriers count from H₂ dissolved in the oxide, which could move that first error by 0.1 eV (6%) either way. Those are all in Si, SiGe, SiC or SiO₂, and no other material's, passivant's or step's energy was checked. r²SCAN's anharmonic X–H stretches were on average 2.6% from 12 measured ones, some of them on free surfaces. That failed our check, as it did no better between like cases than predicting no change. Against 10 measured levels of dangling bonds at Si and SiC under SiO₂, HSE06 was 0.58 eV off on average (28% of the gap). That failed our check, as it did no better between like cases than predicting no change. On Si its +1/0 levels were on average 0.31 eV too low (28%), and its 0/−1 levels 0.13 eV too high (12%). On SiC those of a C adatom over a second-layer C, which may not be the measured centre, were 2.01 eV too high (62%). Against 46 measured levels of main-group defects in bulk crystals, placed in the middle of such stacks' channels, HSE06 gave a value for 43, and was 0.13 eV off on average (7% of the gap). That missed our marks, but beat predicting no change between like cases. Against 24 measured levels of transition metals placed likewise, HSE06 was 0.18 eV off on average (13% of the gap). That passed our check. Against 9 measured levels in insulators, which are less surely assigned, HSE06 gave a value for 7, and was 0.54 eV off on average (8% of the insulator's calculated gap), mostly too low. That missed our marks, but beat predicting no change between like cases. Against 36 measured valence offsets at insulators, HSE06 was 0.73 eV off on average (36% of their size), mostly too low. That missed our marks, but beat predicting no change between like cases. HSE06's isotropic hyperfine couplings were a median of 22% from 9 measured ones. That missed our marks, but beat predicting no change between like cases. For SiO₂ on Si(001) (model 3), the HSE06 barrier for holes from Si into amorphous SiO₂, as a mean over its interfaces, is 0.69 eV (15%) under the median of 4 laboratories' measurements. For SiO₂ on Si(001) (model 3), the HSE06 barrier for electrons from the valence edge of Si into amorphous SiO₂, as a mean over its interfaces, is 0.55 eV (13%) under the median of 2 laboratories' measurements. On SiO₂ on Si(001) (model 3): The disorder of so small a cell leaves a built-in field of about 0.5 V/nm in the film, in HSE06, which shifts its levels with depth."}, {"for": ["25%: a vacancy of O, with Si₀.₇₅Ge₀.₂₅"], "about": "Plane-wave PAW DFT, with waves that fade out about a cutoff of 510 eV and end at 561, the one k-point (¼, ¼, ¼) and 0.01 eV of Gaussian smearing. The meta-GGA r²SCAN and the screened hybrid HSE06 each relaxed all the atoms, at a fixed lattice. The learned potential PET-MAD proposed the forms. Each defect is in its lowest held charge, and a group such as OH is whole unless a note says otherwise. A layer's band edges are calculated apart, in the same functional on a k-mesh, and lined up by the potential at its inner atoms. They are the bulk material's, and lack a thin layer's confinement, though a monolayer's are those of the lone sheet. A crystal's have r²SCAN's shift from spin–orbit coupling, which nothing else has, and a glass's lie in the tails of its bands. Against 10 measured activation energies of H₂'s reaction with dangling bonds and of the H's loss, with zero-point terms, HSE06 was 0.35 eV off on average (16% of their size). That missed our marks, but beat predicting no change between like cases. The others' mean misses were: HISS 0.36 eV (17%), r²SCAN 0.39 eV (18%). At the Si and Ge of a channel, its barriers counted from H₂ in the gas were on average 0.33 eV too low (21%), and its energies to free an H atom 0.48 eV too high (18%). Some of the measured barriers count from H₂ dissolved in the oxide, which could move that first error by 0.1 eV (6%) either way. Those are all in Si, SiGe, SiC or SiO₂, and no other material's, passivant's or step's energy was checked. r²SCAN's anharmonic X–H stretches were on average 2.6% from 12 measured ones, some of them on free surfaces. That failed our check, as it did no better between like cases than predicting no change. Against 10 measured levels of dangling bonds at Si and SiC under SiO₂, HSE06 was 0.58 eV off on average (28% of the gap). That failed our check, as it did no better between like cases than predicting no change. On Si its +1/0 levels were on average 0.31 eV too low (28%), and its 0/−1 levels 0.13 eV too high (12%). On SiC those of a C adatom over a second-layer C, which may not be the measured centre, were 2.01 eV too high (62%). Against 46 measured levels of main-group defects in bulk crystals, placed in the middle of such stacks' channels, HSE06 gave a value for 43, and was 0.13 eV off on average (7% of the gap). That missed our marks, but beat predicting no change between like cases. Against 24 measured levels of transition metals placed likewise, HSE06 was 0.18 eV off on average (13% of the gap). That passed our check. Against 9 measured levels in insulators, which are less surely assigned, HSE06 gave a value for 7, and was 0.54 eV off on average (8% of the insulator's calculated gap), mostly too low. That missed our marks, but beat predicting no change between like cases. Against 36 measured valence offsets at insulators, HSE06 was 0.73 eV off on average (36% of their size), mostly too low. That missed our marks, but beat predicting no change between like cases. HSE06's isotropic hyperfine couplings were a median of 22% from 9 measured ones. That missed our marks, but beat predicting no change between like cases. On SiO₂ on strained Si₀.₇₅Ge₀.₂₅(001): The disorder of so small a cell leaves a built-in field of about 0.5 V/nm in the film, in HSE06, which shifts its levels with depth. The alloy's order has two planes of pure Si and two of half Ge in turn, which a trend with depth will follow. The three planes beside interface 2 have no Ge."}, {"for": ["50%: a vacancy of O, with Si₀.₅Ge₀.₅"], "about": "Plane-wave PAW DFT, with waves that fade out about a cutoff of 510 eV and end at 561, the one k-point (¼, ¼, ¼) and 0.01 eV of Gaussian smearing. The meta-GGA r²SCAN and the screened hybrid HSE06 each relaxed all the atoms, at a fixed lattice. The learned potential PET-MAD proposed the forms. Each defect is in its lowest held charge, and a group such as OH is whole unless a note says otherwise. A layer's band edges are calculated apart, in the same functional on a k-mesh, and lined up by the potential at its inner atoms. They are the bulk material's, and lack a thin layer's confinement, though a monolayer's are those of the lone sheet. A crystal's have r²SCAN's shift from spin–orbit coupling, which nothing else has, and a glass's lie in the tails of its bands. Against 10 measured activation energies of H₂'s reaction with dangling bonds and of the H's loss, with zero-point terms, HSE06 was 0.35 eV off on average (16% of their size). That missed our marks, but beat predicting no change between like cases. The others' mean misses were: HISS 0.36 eV (17%), r²SCAN 0.39 eV (18%). At the Si and Ge of a channel, its barriers counted from H₂ in the gas were on average 0.33 eV too low (21%), and its energies to free an H atom 0.48 eV too high (18%). Some of the measured barriers count from H₂ dissolved in the oxide, which could move that first error by 0.1 eV (6%) either way. Those are all in Si, SiGe, SiC or SiO₂, and no other material's, passivant's or step's energy was checked. r²SCAN's anharmonic X–H stretches were on average 2.6% from 12 measured ones, some of them on free surfaces. That failed our check, as it did no better between like cases than predicting no change. Against 10 measured levels of dangling bonds at Si and SiC under SiO₂, HSE06 was 0.58 eV off on average (28% of the gap). That failed our check, as it did no better between like cases than predicting no change. On Si its +1/0 levels were on average 0.31 eV too low (28%), and its 0/−1 levels 0.13 eV too high (12%). On SiC those of a C adatom over a second-layer C, which may not be the measured centre, were 2.01 eV too high (62%). Against 46 measured levels of main-group defects in bulk crystals, placed in the middle of such stacks' channels, HSE06 gave a value for 43, and was 0.13 eV off on average (7% of the gap). That missed our marks, but beat predicting no change between like cases. Against 24 measured levels of transition metals placed likewise, HSE06 was 0.18 eV off on average (13% of the gap). That passed our check. Against 9 measured levels in insulators, which are less surely assigned, HSE06 gave a value for 7, and was 0.54 eV off on average (8% of the insulator's calculated gap), mostly too low. That missed our marks, but beat predicting no change between like cases. Against 36 measured valence offsets at insulators, HSE06 was 0.73 eV off on average (36% of their size), mostly too low. That missed our marks, but beat predicting no change between like cases. HSE06's isotropic hyperfine couplings were a median of 22% from 9 measured ones. That missed our marks, but beat predicting no change between like cases. For SiO₂ on strained Si₀.₅Ge₀.₅(001), the HSE06 barrier for electrons from Si₀.₅Ge₀.₅ into amorphous SiO₂, as a mean over its interfaces, is 0.70 eV (23%) under one laboratory's measurement. On SiO₂ on strained Si₀.₅Ge₀.₅(001): The disorder of so small a cell leaves a built-in field of about 0.5 V/nm in the film, in HSE06, which shifts its levels with depth."}], "members": [{"member": "0%: a vacancy of O, with Si", "note": "In HSE06 these two charges are never the lowest together.", "HISS": 0.3, "TASK": -0.01, "r²SCAN": -0.04}, {"member": "25%: a vacancy of O, with Si₀.₇₅Ge₀.₂₅", "note": "In HSE06 these two charges are never the lowest together.", "HISS": 0.4}, {"member": "50%: a vacancy of O, with Si₀.₅Ge₀.₅", "note": "In HSE06 these two charges are never the lowest together.", "HSE06": -0.09, "HISS": -0.06, "TASK": -0.27, "r²SCAN": -0.22}]}, {"quantity": "the level +2/0 with the passivant, in eV over the valence edge of the material that each member names", "methods_and_checks": [{"for": ["0%: a vacancy of O, with Si"], "about": "Plane-wave PAW DFT, with waves that fade out about a cutoff of 510 eV and end at 561, the one k-point (¼, ¼, ¼) and 0.01 eV of Gaussian smearing. The meta-GGA r²SCAN and the screened hybrid HSE06 each relaxed all the atoms, at a fixed lattice. The learned potential PET-MAD proposed the forms. Each defect is in its lowest held charge, and a group such as OH is whole unless a note says otherwise. A layer's band edges are calculated apart, in the same functional on a k-mesh, and lined up by the potential at its inner atoms. They are the bulk material's, and lack a thin layer's confinement, though a monolayer's are those of the lone sheet. A crystal's have r²SCAN's shift from spin–orbit coupling, which nothing else has, and a glass's lie in the tails of its bands. Against 10 measured activation energies of H₂'s reaction with dangling bonds and of the H's loss, with zero-point terms, HSE06 was 0.35 eV off on average (16% of their size). That missed our marks, but beat predicting no change between like cases. The others' mean misses were: HISS 0.36 eV (17%), r²SCAN 0.39 eV (18%). At the Si and Ge of a channel, its barriers counted from H₂ in the gas were on average 0.33 eV too low (21%), and its energies to free an H atom 0.48 eV too high (18%). Some of the measured barriers count from H₂ dissolved in the oxide, which could move that first error by 0.1 eV (6%) either way. Those are all in Si, SiGe, SiC or SiO₂, and no other material's, passivant's or step's energy was checked. r²SCAN's anharmonic X–H stretches were on average 2.6% from 12 measured ones, some of them on free surfaces. That failed our check, as it did no better between like cases than predicting no change. Against 10 measured levels of dangling bonds at Si and SiC under SiO₂, HSE06 was 0.58 eV off on average (28% of the gap). That failed our check, as it did no better between like cases than predicting no change. On Si its +1/0 levels were on average 0.31 eV too low (28%), and its 0/−1 levels 0.13 eV too high (12%). On SiC those of a C adatom over a second-layer C, which may not be the measured centre, were 2.01 eV too high (62%). Against 46 measured levels of main-group defects in bulk crystals, placed in the middle of such stacks' channels, HSE06 gave a value for 43, and was 0.13 eV off on average (7% of the gap). That missed our marks, but beat predicting no change between like cases. Against 24 measured levels of transition metals placed likewise, HSE06 was 0.18 eV off on average (13% of the gap). That passed our check. Against 9 measured levels in insulators, which are less surely assigned, HSE06 gave a value for 7, and was 0.54 eV off on average (8% of the insulator's calculated gap), mostly too low. That missed our marks, but beat predicting no change between like cases. Against 36 measured valence offsets at insulators, HSE06 was 0.73 eV off on average (36% of their size), mostly too low. That missed our marks, but beat predicting no change between like cases. HSE06's isotropic hyperfine couplings were a median of 22% from 9 measured ones. That missed our marks, but beat predicting no change between like cases. For SiO₂ on Si(001) (model 3), the HSE06 barrier for holes from Si into amorphous SiO₂, as a mean over its interfaces, is 0.69 eV (15%) under the median of 4 laboratories' measurements. For SiO₂ on Si(001) (model 3), the HSE06 barrier for electrons from the valence edge of Si into amorphous SiO₂, as a mean over its interfaces, is 0.55 eV (13%) under the median of 2 laboratories' measurements. On SiO₂ on Si(001) (model 3): The disorder of so small a cell leaves a built-in field of about 0.5 V/nm in the film, in HSE06, which shifts its levels with depth."}, {"for": ["25%: a vacancy of O, with Si₀.₇₅Ge₀.₂₅"], "about": "Plane-wave PAW DFT, with waves that fade out about a cutoff of 510 eV and end at 561, the one k-point (¼, ¼, ¼) and 0.01 eV of Gaussian smearing. The meta-GGA r²SCAN and the screened hybrid HSE06 each relaxed all the atoms, at a fixed lattice. The learned potential PET-MAD proposed the forms. Each defect is in its lowest held charge, and a group such as OH is whole unless a note says otherwise. A layer's band edges are calculated apart, in the same functional on a k-mesh, and lined up by the potential at its inner atoms. They are the bulk material's, and lack a thin layer's confinement, though a monolayer's are those of the lone sheet. A crystal's have r²SCAN's shift from spin–orbit coupling, which nothing else has, and a glass's lie in the tails of its bands. Against 10 measured activation energies of H₂'s reaction with dangling bonds and of the H's loss, with zero-point terms, HSE06 was 0.35 eV off on average (16% of their size). That missed our marks, but beat predicting no change between like cases. The others' mean misses were: HISS 0.36 eV (17%), r²SCAN 0.39 eV (18%). At the Si and Ge of a channel, its barriers counted from H₂ in the gas were on average 0.33 eV too low (21%), and its energies to free an H atom 0.48 eV too high (18%). Some of the measured barriers count from H₂ dissolved in the oxide, which could move that first error by 0.1 eV (6%) either way. Those are all in Si, SiGe, SiC or SiO₂, and no other material's, passivant's or step's energy was checked. r²SCAN's anharmonic X–H stretches were on average 2.6% from 12 measured ones, some of them on free surfaces. That failed our check, as it did no better between like cases than predicting no change. Against 10 measured levels of dangling bonds at Si and SiC under SiO₂, HSE06 was 0.58 eV off on average (28% of the gap). That failed our check, as it did no better between like cases than predicting no change. On Si its +1/0 levels were on average 0.31 eV too low (28%), and its 0/−1 levels 0.13 eV too high (12%). On SiC those of a C adatom over a second-layer C, which may not be the measured centre, were 2.01 eV too high (62%). Against 46 measured levels of main-group defects in bulk crystals, placed in the middle of such stacks' channels, HSE06 gave a value for 43, and was 0.13 eV off on average (7% of the gap). That missed our marks, but beat predicting no change between like cases. Against 24 measured levels of transition metals placed likewise, HSE06 was 0.18 eV off on average (13% of the gap). That passed our check. Against 9 measured levels in insulators, which are less surely assigned, HSE06 gave a value for 7, and was 0.54 eV off on average (8% of the insulator's calculated gap), mostly too low. That missed our marks, but beat predicting no change between like cases. Against 36 measured valence offsets at insulators, HSE06 was 0.73 eV off on average (36% of their size), mostly too low. That missed our marks, but beat predicting no change between like cases. HSE06's isotropic hyperfine couplings were a median of 22% from 9 measured ones. That missed our marks, but beat predicting no change between like cases. On SiO₂ on strained Si₀.₇₅Ge₀.₂₅(001): The disorder of so small a cell leaves a built-in field of about 0.5 V/nm in the film, in HSE06, which shifts its levels with depth. The alloy's order has two planes of pure Si and two of half Ge in turn, which a trend with depth will follow. The three planes beside interface 2 have no Ge."}, {"for": ["50%: a vacancy of O, with Si₀.₅Ge₀.₅"], "about": "Plane-wave PAW DFT, with waves that fade out about a cutoff of 510 eV and end at 561, the one k-point (¼, ¼, ¼) and 0.01 eV of Gaussian smearing. The meta-GGA r²SCAN and the screened hybrid HSE06 each relaxed all the atoms, at a fixed lattice. The learned potential PET-MAD proposed the forms. Each defect is in its lowest held charge, and a group such as OH is whole unless a note says otherwise. A layer's band edges are calculated apart, in the same functional on a k-mesh, and lined up by the potential at its inner atoms. They are the bulk material's, and lack a thin layer's confinement, though a monolayer's are those of the lone sheet. A crystal's have r²SCAN's shift from spin–orbit coupling, which nothing else has, and a glass's lie in the tails of its bands. Against 10 measured activation energies of H₂'s reaction with dangling bonds and of the H's loss, with zero-point terms, HSE06 was 0.35 eV off on average (16% of their size). That missed our marks, but beat predicting no change between like cases. The others' mean misses were: HISS 0.36 eV (17%), r²SCAN 0.39 eV (18%). At the Si and Ge of a channel, its barriers counted from H₂ in the gas were on average 0.33 eV too low (21%), and its energies to free an H atom 0.48 eV too high (18%). Some of the measured barriers count from H₂ dissolved in the oxide, which could move that first error by 0.1 eV (6%) either way. Those are all in Si, SiGe, SiC or SiO₂, and no other material's, passivant's or step's energy was checked. r²SCAN's anharmonic X–H stretches were on average 2.6% from 12 measured ones, some of them on free surfaces. That failed our check, as it did no better between like cases than predicting no change. Against 10 measured levels of dangling bonds at Si and SiC under SiO₂, HSE06 was 0.58 eV off on average (28% of the gap). That failed our check, as it did no better between like cases than predicting no change. On Si its +1/0 levels were on average 0.31 eV too low (28%), and its 0/−1 levels 0.13 eV too high (12%). On SiC those of a C adatom over a second-layer C, which may not be the measured centre, were 2.01 eV too high (62%). Against 46 measured levels of main-group defects in bulk crystals, placed in the middle of such stacks' channels, HSE06 gave a value for 43, and was 0.13 eV off on average (7% of the gap). That missed our marks, but beat predicting no change between like cases. Against 24 measured levels of transition metals placed likewise, HSE06 was 0.18 eV off on average (13% of the gap). That passed our check. Against 9 measured levels in insulators, which are less surely assigned, HSE06 gave a value for 7, and was 0.54 eV off on average (8% of the insulator's calculated gap), mostly too low. That missed our marks, but beat predicting no change between like cases. Against 36 measured valence offsets at insulators, HSE06 was 0.73 eV off on average (36% of their size), mostly too low. That missed our marks, but beat predicting no change between like cases. HSE06's isotropic hyperfine couplings were a median of 22% from 9 measured ones. That missed our marks, but beat predicting no change between like cases. For SiO₂ on strained Si₀.₅Ge₀.₅(001), the HSE06 barrier for electrons from Si₀.₅Ge₀.₅ into amorphous SiO₂, as a mean over its interfaces, is 0.70 eV (23%) under one laboratory's measurement. On SiO₂ on strained Si₀.₅Ge₀.₅(001): The disorder of so small a cell leaves a built-in field of about 0.5 V/nm in the film, in HSE06, which shifts its levels with depth."}], "members": [{"member": "0%: a vacancy of O, with Si", "HSE06": -0.62, "HISS": -0.55, "TASK": -0.94, "r²SCAN": -0.81}, {"member": "25%: a vacancy of O, with Si₀.₇₅Ge₀.₂₅", "HSE06": -0.83, "HISS": -0.78, "TASK": -1.16, "r²SCAN": -1.02}, {"member": "50%: a vacancy of O, with Si₀.₅Ge₀.₅", "HSE06": -1.22, "HISS": -1.2, "TASK": -1.66, "r²SCAN": -1.4}], "agreement": {"margin": 0.05, "HISS against HSE06": {"on_each_member's_sign": {"agree": 3, "disagree": 0}, "on_each_pair's_order": {"agree": 3, "disagree": 0}, "mean_difference": 0.0467, "mean_absolute_difference_as_percent_of_the_mean_size": 5.2, "mean_absolute_difference_in_changes_between_members_as_percent_of_their_mean_size": 8.3}, "TASK against HSE06": {"on_each_member's_sign": {"agree": 3, "disagree": 0}, "on_each_pair's_order": {"agree": 3, "disagree": 0}, "mean_difference": -0.363, "mean_absolute_difference_as_percent_of_the_mean_size": 40.8, "mean_absolute_difference_in_changes_between_members_as_percent_of_their_mean_size": 20.0}, "r²SCAN against HSE06": {"on_each_member's_sign": {"agree": 3, "disagree": 0}, "on_each_pair's_order": {"agree": 3, "disagree": 0}, "mean_difference": -0.187, "mean_absolute_difference_as_percent_of_the_mean_size": 21.0, "mean_absolute_difference_in_changes_between_members_as_percent_of_their_mean_size": 1.7}}}, {"quantity": "the level +1/0 with the passivant, in eV over the valence edge of the material that each member names", "methods_and_checks": [{"for": ["0%: a vacancy of O, with Si"], "about": "Plane-wave PAW DFT, with waves that fade out about a cutoff of 510 eV and end at 561, the one k-point (¼, ¼, ¼) and 0.01 eV of Gaussian smearing. The meta-GGA r²SCAN and the screened hybrid HSE06 each relaxed all the atoms, at a fixed lattice. The learned potential PET-MAD proposed the forms. Each defect is in its lowest held charge, and a group such as OH is whole unless a note says otherwise. A layer's band edges are calculated apart, in the same functional on a k-mesh, and lined up by the potential at its inner atoms. They are the bulk material's, and lack a thin layer's confinement, though a monolayer's are those of the lone sheet. A crystal's have r²SCAN's shift from spin–orbit coupling, which nothing else has, and a glass's lie in the tails of its bands. Against 10 measured activation energies of H₂'s reaction with dangling bonds and of the H's loss, with zero-point terms, HSE06 was 0.35 eV off on average (16% of their size). That missed our marks, but beat predicting no change between like cases. The others' mean misses were: HISS 0.36 eV (17%), r²SCAN 0.39 eV (18%). At the Si and Ge of a channel, its barriers counted from H₂ in the gas were on average 0.33 eV too low (21%), and its energies to free an H atom 0.48 eV too high (18%). Some of the measured barriers count from H₂ dissolved in the oxide, which could move that first error by 0.1 eV (6%) either way. Those are all in Si, SiGe, SiC or SiO₂, and no other material's, passivant's or step's energy was checked. r²SCAN's anharmonic X–H stretches were on average 2.6% from 12 measured ones, some of them on free surfaces. That failed our check, as it did no better between like cases than predicting no change. Against 10 measured levels of dangling bonds at Si and SiC under SiO₂, HSE06 was 0.58 eV off on average (28% of the gap). That failed our check, as it did no better between like cases than predicting no change. On Si its +1/0 levels were on average 0.31 eV too low (28%), and its 0/−1 levels 0.13 eV too high (12%). On SiC those of a C adatom over a second-layer C, which may not be the measured centre, were 2.01 eV too high (62%). Against 46 measured levels of main-group defects in bulk crystals, placed in the middle of such stacks' channels, HSE06 gave a value for 43, and was 0.13 eV off on average (7% of the gap). That missed our marks, but beat predicting no change between like cases. Against 24 measured levels of transition metals placed likewise, HSE06 was 0.18 eV off on average (13% of the gap). That passed our check. Against 9 measured levels in insulators, which are less surely assigned, HSE06 gave a value for 7, and was 0.54 eV off on average (8% of the insulator's calculated gap), mostly too low. That missed our marks, but beat predicting no change between like cases. Against 36 measured valence offsets at insulators, HSE06 was 0.73 eV off on average (36% of their size), mostly too low. That missed our marks, but beat predicting no change between like cases. HSE06's isotropic hyperfine couplings were a median of 22% from 9 measured ones. That missed our marks, but beat predicting no change between like cases. For SiO₂ on Si(001) (model 3), the HSE06 barrier for holes from Si into amorphous SiO₂, as a mean over its interfaces, is 0.69 eV (15%) under the median of 4 laboratories' measurements. For SiO₂ on Si(001) (model 3), the HSE06 barrier for electrons from the valence edge of Si into amorphous SiO₂, as a mean over its interfaces, is 0.55 eV (13%) under the median of 2 laboratories' measurements. On SiO₂ on Si(001) (model 3): The disorder of so small a cell leaves a built-in field of about 0.5 V/nm in the film, in HSE06, which shifts its levels with depth."}, {"for": ["25%: a vacancy of O, with Si₀.₇₅Ge₀.₂₅"], "about": "Plane-wave PAW DFT, with waves that fade out about a cutoff of 510 eV and end at 561, the one k-point (¼, ¼, ¼) and 0.01 eV of Gaussian smearing. The meta-GGA r²SCAN and the screened hybrid HSE06 each relaxed all the atoms, at a fixed lattice. The learned potential PET-MAD proposed the forms. Each defect is in its lowest held charge, and a group such as OH is whole unless a note says otherwise. A layer's band edges are calculated apart, in the same functional on a k-mesh, and lined up by the potential at its inner atoms. They are the bulk material's, and lack a thin layer's confinement, though a monolayer's are those of the lone sheet. A crystal's have r²SCAN's shift from spin–orbit coupling, which nothing else has, and a glass's lie in the tails of its bands. Against 10 measured activation energies of H₂'s reaction with dangling bonds and of the H's loss, with zero-point terms, HSE06 was 0.35 eV off on average (16% of their size). That missed our marks, but beat predicting no change between like cases. The others' mean misses were: HISS 0.36 eV (17%), r²SCAN 0.39 eV (18%). At the Si and Ge of a channel, its barriers counted from H₂ in the gas were on average 0.33 eV too low (21%), and its energies to free an H atom 0.48 eV too high (18%). Some of the measured barriers count from H₂ dissolved in the oxide, which could move that first error by 0.1 eV (6%) either way. Those are all in Si, SiGe, SiC or SiO₂, and no other material's, passivant's or step's energy was checked. r²SCAN's anharmonic X–H stretches were on average 2.6% from 12 measured ones, some of them on free surfaces. That failed our check, as it did no better between like cases than predicting no change. Against 10 measured levels of dangling bonds at Si and SiC under SiO₂, HSE06 was 0.58 eV off on average (28% of the gap). That failed our check, as it did no better between like cases than predicting no change. On Si its +1/0 levels were on average 0.31 eV too low (28%), and its 0/−1 levels 0.13 eV too high (12%). On SiC those of a C adatom over a second-layer C, which may not be the measured centre, were 2.01 eV too high (62%). Against 46 measured levels of main-group defects in bulk crystals, placed in the middle of such stacks' channels, HSE06 gave a value for 43, and was 0.13 eV off on average (7% of the gap). That missed our marks, but beat predicting no change between like cases. Against 24 measured levels of transition metals placed likewise, HSE06 was 0.18 eV off on average (13% of the gap). That passed our check. Against 9 measured levels in insulators, which are less surely assigned, HSE06 gave a value for 7, and was 0.54 eV off on average (8% of the insulator's calculated gap), mostly too low. That missed our marks, but beat predicting no change between like cases. Against 36 measured valence offsets at insulators, HSE06 was 0.73 eV off on average (36% of their size), mostly too low. That missed our marks, but beat predicting no change between like cases. HSE06's isotropic hyperfine couplings were a median of 22% from 9 measured ones. That missed our marks, but beat predicting no change between like cases. On SiO₂ on strained Si₀.₇₅Ge₀.₂₅(001): The disorder of so small a cell leaves a built-in field of about 0.5 V/nm in the film, in HSE06, which shifts its levels with depth. The alloy's order has two planes of pure Si and two of half Ge in turn, which a trend with depth will follow. The three planes beside interface 2 have no Ge."}, {"for": ["50%: a vacancy of O, with Si₀.₅Ge₀.₅"], "about": "Plane-wave PAW DFT, with waves that fade out about a cutoff of 510 eV and end at 561, the one k-point (¼, ¼, ¼) and 0.01 eV of Gaussian smearing. The meta-GGA r²SCAN and the screened hybrid HSE06 each relaxed all the atoms, at a fixed lattice. The learned potential PET-MAD proposed the forms. Each defect is in its lowest held charge, and a group such as OH is whole unless a note says otherwise. A layer's band edges are calculated apart, in the same functional on a k-mesh, and lined up by the potential at its inner atoms. They are the bulk material's, and lack a thin layer's confinement, though a monolayer's are those of the lone sheet. A crystal's have r²SCAN's shift from spin–orbit coupling, which nothing else has, and a glass's lie in the tails of its bands. Against 10 measured activation energies of H₂'s reaction with dangling bonds and of the H's loss, with zero-point terms, HSE06 was 0.35 eV off on average (16% of their size). That missed our marks, but beat predicting no change between like cases. The others' mean misses were: HISS 0.36 eV (17%), r²SCAN 0.39 eV (18%). At the Si and Ge of a channel, its barriers counted from H₂ in the gas were on average 0.33 eV too low (21%), and its energies to free an H atom 0.48 eV too high (18%). Some of the measured barriers count from H₂ dissolved in the oxide, which could move that first error by 0.1 eV (6%) either way. Those are all in Si, SiGe, SiC or SiO₂, and no other material's, passivant's or step's energy was checked. r²SCAN's anharmonic X–H stretches were on average 2.6% from 12 measured ones, some of them on free surfaces. That failed our check, as it did no better between like cases than predicting no change. Against 10 measured levels of dangling bonds at Si and SiC under SiO₂, HSE06 was 0.58 eV off on average (28% of the gap). That failed our check, as it did no better between like cases than predicting no change. On Si its +1/0 levels were on average 0.31 eV too low (28%), and its 0/−1 levels 0.13 eV too high (12%). On SiC those of a C adatom over a second-layer C, which may not be the measured centre, were 2.01 eV too high (62%). Against 46 measured levels of main-group defects in bulk crystals, placed in the middle of such stacks' channels, HSE06 gave a value for 43, and was 0.13 eV off on average (7% of the gap). That missed our marks, but beat predicting no change between like cases. Against 24 measured levels of transition metals placed likewise, HSE06 was 0.18 eV off on average (13% of the gap). That passed our check. Against 9 measured levels in insulators, which are less surely assigned, HSE06 gave a value for 7, and was 0.54 eV off on average (8% of the insulator's calculated gap), mostly too low. That missed our marks, but beat predicting no change between like cases. Against 36 measured valence offsets at insulators, HSE06 was 0.73 eV off on average (36% of their size), mostly too low. That missed our marks, but beat predicting no change between like cases. HSE06's isotropic hyperfine couplings were a median of 22% from 9 measured ones. That missed our marks, but beat predicting no change between like cases. For SiO₂ on strained Si₀.₅Ge₀.₅(001), the HSE06 barrier for electrons from Si₀.₅Ge₀.₅ into amorphous SiO₂, as a mean over its interfaces, is 0.70 eV (23%) under one laboratory's measurement. On SiO₂ on strained Si₀.₅Ge₀.₅(001): The disorder of so small a cell leaves a built-in field of about 0.5 V/nm in the film, in HSE06, which shifts its levels with depth."}], "members": [{"member": "0%: a vacancy of O, with Si", "note": "In HSE06 these two charges are never the lowest together.", "HSE06": -1.45, "HISS": -1.4, "TASK": -1.88, "r²SCAN": -1.59}, {"member": "25%: a vacancy of O, with Si₀.₇₅Ge₀.₂₅", "note": "In HSE06 these two charges are never the lowest together.", "HSE06": -1.99, "HISS": -1.96, "TASK": -2.64, "r²SCAN": -2.28}, {"member": "50%: a vacancy of O, with Si₀.₅Ge₀.₅", "note": "In HSE06 these two charges are never the lowest together.", "HSE06": -2.34, "HISS": -2.33, "TASK": -3.05, "r²SCAN": -2.59}], "agreement": {"margin": 0.05, "HISS against HSE06": {"on_each_member's_sign": {"agree": 3, "disagree": 0}, "on_each_pair's_order": {"agree": 3, "disagree": 0}, "mean_difference": 0.03, "mean_absolute_difference_as_percent_of_the_mean_size": 1.6, "mean_absolute_difference_in_changes_between_members_as_percent_of_their_mean_size": 4.5}, "TASK against HSE06": {"on_each_member's_sign": {"agree": 3, "disagree": 0}, "on_each_pair's_order": {"agree": 3, "disagree": 0}, "mean_difference": -0.597, "mean_absolute_difference_as_percent_of_the_mean_size": 31.0, "mean_absolute_difference_in_changes_between_members_as_percent_of_their_mean_size": 31.5}, "r²SCAN against HSE06": {"on_each_member's_sign": {"agree": 3, "disagree": 0}, "on_each_pair's_order": {"agree": 3, "disagree": 0}, "mean_difference": -0.227, "mean_absolute_difference_as_percent_of_the_mean_size": 11.8, "mean_absolute_difference_in_changes_between_members_as_percent_of_their_mean_size": 16.9}}}]}